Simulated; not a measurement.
{"formula": "TaSbO4", "space_group": "Pnna", "property": "elastic stiffness", "method": {"name": "r²SCAN, from the stresses under strains of about 1% with the atoms relaxed, at 0 K", "program": "dft", "known_error": "In our tests of r²SCAN on semiconductors and insulators without moments, the bulk modulus was typically 6% from the measured one (167 crystals), and the shear modulus 4%, mostly too high (57)."}, "notes": ["The constants are the independent ones, in Voigt's notation, with x along a and y in the plane of a and b.", "The first three moduli are a polycrystal's, as Hill's means of Reuss's and Voigt's bounds, and they give the sound speeds and the Debye temperature. The hydrostatic bulk modulus is a single crystal's, in the limit of zero pressure. The minimum conductivity is Cahill's estimate of what vibrations alone would carry in the same solid fully disordered, at high temperature, and isn't the crystal's.", "An elastically stable crystal can still have unstable vibrations.", "The values leave out spin–orbit coupling.", "The remaining notes are on the crystal's structure and ground state.", "In a wide-gap oxide of Ti, V, Nb, Ta, Mo or W, the gap in r²SCAN is typically 0 to 15% below the measured edge of absorption, by our tests."], "structure": {"cell": {"a": 5.56, "b": 11.887, "c": 4.97}, "sites": [["Ta", "4d", 0.1236, 0.25, 0.25], ["Sb", "4c", 0.25, 0, 0.6958], ["O", "8e", 0.0808, 0.0948, 0.4165], ["O", "8e", 0.1513, 0.6991, 0.5075]], "relaxed_in": "r²SCAN", "starting_structure": "a calculated one from the Materials Project"}, "values": {"bulk_modulus_GPa": 101, "shear_modulus_GPa": 52.1, "young_modulus_GPa": 134, "poisson_ratio": 0.28, "elastically_stable": true, "elastic_constants_GPa": {"C11": 235, "C12": 36.9, "C13": 68.9, "C22": 221, "C23": 50.1, "C33": 153, "C44": 53.9, "C55": 59.1, "C66": 23.4}, "density_g_per_cm3": 7.42, "hydrostatic_bulk_modulus_GPa": 100, "bulk_modulus_bounds_GPa": [100, 102], "shear_modulus_bounds_GPa": [46.7, 57.5], "universal_anisotropy_index": 1.2, "bulk_over_shear_modulus": 1.94, "young_moduli_along_x_y_z_GPa": [203, 204, 126], "linear_compressibilities_along_x_y_z_per_TPa": [2.48, 3.12, 4.39], "longitudinal_sound_speed_km_per_s": 4.8, "transverse_sound_speed_km_per_s": 2.65, "mean_sound_speed_km_per_s": 2.95, "debye_temperature_K": 368, "minimum_lattice_thermal_conductivity_W_per_m_K": 0.98}, "measured": ["Measured on SbTaO4 (stibiotantalite, Pna21): density 7.46 g/cm³.", "Measured on SbTaO4 (stibiotantalite, Pna21): density 7.5 g/cm³.", "Measured on SbTaO4 (stibiotantalite, Pna21): density 7.53 g/cm³."], "ground_state": {"method": "r²SCAN", "program": "dft", "energy_above_hull_meV_per_atom": 0, "magnetic_order": "none"}, "run_times": {"this_property": ["r²SCAN relaxation in a fixed cell for the elastic constants, 7 runs (24 atoms, 60 k-points): from 19 s (2 steps) to 1.7 min (7 steps) on 4 vCPUs, summing to 6.6 min."]}}